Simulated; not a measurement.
{"formula": "Eu2W3O12", "space_group": "C2/c", "property": "relaxed structure and ground state", "method": {"name": "PBE", "program": "dft", "in_general": "The crystal is relaxed with density functional theory in a plane-wave PAW code, using PBE, a GGA functional, with spin. DFT starts from a learned potential's guess (PET-MAD or PET-OMat) where that lies near the starting structure, and from the starting structure too where the guess goes far. A few collinear magnetic orders are tried wherever a moment survives, and the relaxation keeps the starting symmetry unless such an order lowers it. All this is at 0 K, for perfectly ordered crystals, without zero-point energy, spin–orbit coupling, a Hubbard U or long-range dispersion forces.", "caveats": ["The ground state's runs didn't search the filling of the open d or f shell, so a state of lower energy, perhaps with a gap, may have been missed."]}, "caution": "Some of these results are doubtful; see the notes after them.", "structure": {"cell": {"a": 7.809, "b": 11.651, "c": 11.643, "beta": 109.83}, "sites": [["Eu", "8f", 0.1633, 0.1227, 0.0922], ["W", "4e", 0, 0.8691, 0.25], ["W", "8f", 0.1441, 0.3941, 0.5508], ["O", "8f", 0.0538, 0.2839, 0.4439], ["O", "8f", 0.0609, 0.4629, 0.9249], ["O", "8f", 0.1262, 0.21, 0.8875], ["O", "8f", 0.1388, 0.0483, 0.4594], ["O", "8f", 0.1636, 0.0427, 0.7183], ["O", "8f", 0.2256, 0.3251, 0.697]], "relaxed_in": "PBE", "starting_structure": "a measured one from the Crystallography Open Database", "before_relaxation": {"space_group": "C2/c", "cell": {"a": 7.676, "b": 11.463, "c": 11.396, "beta": 109.63}, "sites": [["Eu", "8f", 0.1662, 0.1232, 0.0934], ["W", "4e", 0, 0.8682, 0.25], ["W", "8f", 0.1452, 0.3935, 0.5507], ["O", "8f", 0.052, 0.286, 0.442], ["O", "8f", 0.053, 0.459, 0.923], ["O", "8f", 0.132, 0.208, 0.888], ["O", "8f", 0.141, 0.05, 0.462], ["O", "8f", 0.161, 0.045, 0.721], ["O", "8f", 0.222, 0.32, 0.695]]}}, "values": {"volume_Å3_per_atom": 14.65, "density_g_per_cm3": 6.98, "formation_energy_eV_per_atom": -2.443, "band_gap_eV": 0.0, "magnetic_order": "ferromagnetic", "net_spin_moment_μB_per_formula_unit": 12.0, "largest_atomic_spin_moment_μB": 6.01}, "measured": ["Measured at an unlisted temperature: a = 7.676 Å, b = 11.463 Å, c = 11.396 Å and β = 109.63° (Templeton and Zalkin, Acta Crystallographica 16, 762, 1963; COD 2310499). The relaxed volume is 5.5% larger. In the measured cell, the relaxed fractional coordinates put every atom within 0.08 Å of its measured place."], "notes_on_the_results": {"notes": ["Relaxed Eu₂W₃O₁₂: space group C2/c, 34 atoms in the primitive cell, 14.65 Å³ per atom, 6.98 g/cm³", "Neighbours: Eu has 8 O at 2.39 to 2.52 Å [distorted EuO₈ triangular dodecahedron]. W1 has 4 O (2 at 1.77 and 2 at 1.82 Å) [WO₄ tetrahedron, angles 105 to 119°]. W2 has 5 O (4 at 1.76 to 1.89 and 1 at 2.17 Å) [distorted WO₅ square pyramid]. O1, O5 and O6 have 1 W at 1.76 to 1.79 Å and 1 Eu at 2.39 to 2.47 Å. O2 has 2 W at 1.89 and 2.17 Å (107° apart) and 1 Eu at 2.44 Å. O3 and O4 have 1 W at 1.82 to 1.86 Å and 2 Eu at 2.39 to 2.52 Å. The shortest W–W distance is 3.28 Å, Eu–W 3.72 Å and Eu–Eu 3.95 Å.", "Formation energy: −2.443 eV per atom, from bcc Eu (space group Im-3m, antiferromagnetic in PBE), bcc W (space group Im-3m) and O₂ molecules.", "A moment of about 6 μB marks Eu as trivalent, or nearly so. The real trivalent ion has no moment in its ground state, since its orbital moment, which is left out here, cancels its spin. PBE also puts its one empty majority-spin 4f level at or just above the Fermi level, which closes any real gap or makes it far too narrow.", "Magnetism: undecided, since the lowest states are too close to rank with confidence. One has opposed spins and no net moment, and the results here are for another, which is ferromagnetic, with a net moment of 12.00 μB per formula unit (μ₀M = 0.561 T). The moments within atomic spheres, whose radii are about 0.4 of each atom's shortest bond and so grow with it, are Eu 6.01, O4 −0.06, O6 −0.03 μB.", "This is the lowest state found from 14 collinear starts. On the structure relaxed from parallel spins, rougher runs with fewer k-points give the states these energies in meV per Eu, by the share of Eu–Eu pairs that are opposed: parallel, 0; none at 3.95 Å, all at 4.15 Å and none at 5.13 Å, +4.0; none at 3.95 Å, none at 4.15 Å and all at 5.13 Å, +5.9; none at 3.95 Å, all at 4.15 Å and all at 5.13 Å, +6.0; all at 3.95 Å, none at 4.15 Å and none at 5.13 Å, +6.9. With the full k-points, and relaxed only where that promised a gain, the best other state lies 4.0 meV per Eu higher. The list leaves out further states, from +7.3 up.", "Band gap (PBE): none, or under 0.05 eV. Its Fermi level lies about 0.1 eV below a gap of about 3.3 eV, with 4 holes between them for every 34 atoms. The density of states at the Fermi level, averaged over about 0.1 eV, is 0.89 per eV per atom. Its spin polarisation is 100%, in favour of the majority spin. It is a half-metal: the minority spin has a gap of 3.81 eV, with the Fermi level 0.38 eV above the gap's lower edge. But PBE puts europium's filled 4f states too high, which often closes a gap, and makes what is said of the two spins unreliable. The electrons here nearly fill whole bands, so the real crystal may well be a semiconductor."], "on_the_method": {"caveats": ["A moment of about 6 μB marks Eu as trivalent, or nearly so. The real trivalent ion has no moment in its ground state, since its orbital moment, which is left out here, cancels its spin. PBE also puts its one empty majority-spin 4f level at or just above the Fermi level, which closes any real gap or makes it far too narrow.", "The density of states at the Fermi level, averaged over about 0.1 eV, is 0.89 per eV per atom. Its spin polarisation is 100%, in favour of the majority spin. It is a half-metal: the minority spin has a gap of 3.81 eV, with the Fermi level 0.38 eV above the gap's lower edge. But PBE puts europium's filled 4f states too high, which often closes a gap, and makes what is said of the two spins unreliable."]}}, "run_times": {"this_calculation": ["The learned potential PET-OMat, first guess at the structure, which DFT may not use (34 atoms): 14 s on 4 vCPUs (Intel Xeon).", "PBE single point (34 atoms, 18 k-points, spin-polarised): 51 s on 4 vCPUs (AMD EPYC).", "PBE single point, 17 runs (spin-polarised): from 18 s (34 atoms, 48 k-points, light settings) to 2.8 min (68 atoms, 90 k-points) on 16 vCPUs, summing to 22 min.", "PBE relaxation (34 atoms, 96 k-points, spin-polarised, 12 steps): 12 min on 16 vCPUs (Intel Xeon).", "PBE single point with band energies, 2 runs (34 atoms, 180 k-points, spin-polarised): 2.3 min (bands at 23 k-points) and 2.8 min (bands at 145 k-points) on 16 vCPUs (AMD EPYC).", "Together these used 11 vCPU-hours."]}}